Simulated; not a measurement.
{"formula": "ZrMn6Ge6", "space_group": "P6/mmm", "property": "dilute substitutional solute", "of": {"solute": "Pd"}, "method": {"name": "r²SCAN supercell, relaxed in a fixed cell and corrected for its strain", "program": "dft", "known_error": "In pure non-magnetic metals, plain r²SCAN missed 22 measured heats of solution by 0.13 eV on average and up to 0.5, 32 changes of volume by 0.6 Å³ and up to 3.8, with transition metals' the worst, and 18 bindings with a vacancy by 0.07 eV and up to 0.2, and all three heats at saturation were 0.3 to 0.7 eV too high; no compound was checked; no magnet was checked in this functional."}, "notes": ["One atom of Pd took the place of one of Mn or Zr or Ge in an antiferromagnetic supercell of 104 atoms that repeats every 10.2 Å, and the atoms were relaxed in the fixed cell. Each of five unlike sites was calculated.", "An element's sites are numbered in the order in which the structure lists them.", "The remaining notes are on the crystal's structure and ground state.", "r²SCAN can give a metal moments that are too large, or that the real one lacks, and can choose the wrong order."], "structure": {"cell": {"a": 5.104, "c": 8.147}, "sites": [["Zr", "1a", 0, 0, 0], ["Mn", "6i", 0.5, 0, 0.2499], ["Ge", "2c", "1/3", "2/3", 0], ["Ge", "2d", "1/3", "2/3", 0.5], ["Ge", "2e", 0, 0, 0.3393]], "relaxed_in": "r²SCAN", "starting_structure": "a measured one from the Crystallography Open Database"}, "values": {"replaces": "Mn", "heat_of_solution_from_its_element_eV": 0.13, "chemical_potential_of_the_replaced_atom_for_that_heat_from_its_element_eV": -0.31, "heat_of_solution_at_saturation_eV": 1.1, "change_of_volume_Å3_per_solute_atom": 6.1}, "ground_state": {"method": "r²SCAN", "program": "dft", "energy_above_hull_meV_per_atom": 4, "magnetic_order": "antiferromagnetic"}, "notes_on_the_results": {"notes": ["Its heat of solution on Mn is 0.13 eV, counted from fcc Pd (space group Fm-3m, ferromagnetic in r²SCAN, unlike the real metal; the moments lower that metal by about 10 meV per Pd atom). That is for the growth of the host that favours the solute most, with a chemical potential, counted from the element at 0 K, of −0.31 eV for Mn, in equilibrium with elemental Ge and solid Mn₅Ge₃ from the Materials Project. The heat would be 0.57 eV on Zr, 0.87 eV on Ge1, 0.95 eV on Ge3 and 1.45 eV on Ge2, in the growth that favours each. At saturation the heat on Mn is 1.10 eV, with chemical potentials, counted from the elements at 0 K, of −0.97 eV for Pd and −0.31 eV for Mn, in equilibrium with elemental Ge, solid Mn₅Ge₃ from the Materials Project, solid ZrGe₂ from the Materials Project and solid ZrPdGe from the Materials Project. The higher the heat at saturation, the less dissolves.", "With the Pd on Mn, relaxing moves the nearest atoms: 6 Ge by 0.07 Å outwards on average; 4 Mn by 0.06 Å outwards. The Pd ends 0.03 Å off the site, and as nearest neighbours has 6 Ge at 2.56 to 2.73 Å and 4 Mn at 2.61 Å. By the cell's stress and the host's bulk modulus, each atom of Pd would swell the crystal by 6.1 Å³, or 43% of a mean atom's volume. The Pd itself has next to no moment. The cell has a net moment of 2.08 μB.", "On Zr the Pd would change the volume by −0.2 Å³, has next to no moment, and has 8 Ge at 2.63 to 2.92 Å and 12 Mn at 3.28 Å. On Ge1 it would change the volume by +4.1 Å³, has next to no moment, and has 6 Mn at 2.59 Å, 3 Ge at 2.85 Å and 3 Zr at 2.91 Å. On Ge3 it would change the volume by +5.4 Å³, has a moment of 0.20 μB, and has 7 Ge at 2.57 to 3.06 Å, 6 Mn at 2.80 Å and 1 Zr at 2.88 Å. On Ge2 it would change the volume by +5.3 Å³, has a moment of 0.28 μB, and has 6 Mn at 2.61 Å and 3 Ge at 2.84 Å.", "No site between the atoms was calculated. Each cell was relaxed again after the Pd had been pushed 0.3 Å off its place, so that no symmetry could hold it. That gained no more than 0.02 eV. A lower form may still have been missed. Zero-point motion and the entropy of vibrations are left out."]}, "run_times": {"this_property": ["Choice of a supercell: 2 s on 16 vCPUs (AMD EPYC).", "r²SCAN single point, 18 runs (spin-polarised): from 44 s (26 atoms, 576 k-points) to 15 min (104 atoms, 144 k-points) on 16 vCPUs (AMD EPYC), summing to 76 min.", "r²SCAN relaxation in a fixed cell, 15 runs (104 atoms, 18 k-points, spin-polarised): from 2.1 min (3 steps) to 11 min (6 steps) on 16 vCPUs (AMD EPYC), summing to 83 min.", "Together these used 42 vCPU-hours.", "Its runs, timed or not, include those on the perfect crystal, but not any shared ones behind its elements' energies and its competing phases."]}}